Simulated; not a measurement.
{"formula": "La3Cu2Ga7", "space_group": "R-3m", "property": "electric field gradients and quadrupole couplings", "method": {"name": "r²SCAN", "program": "dft", "known_error": "In our tests on 74 crystals, 83 quadrupole couplings of various elements lay typically 10% from the measured ones, and within 25% four times in five, though small ones can be far off."}, "notes": ["The gradients are for atoms at rest. Vzz is the tensor's principal value of largest size. A coupling is the size of eQVzz/h, for the isotope's tabulated quadrupole moment Q (Stone, IAEA, INDC(NDS)-0833, 2021). A site's number counts its element's sites in the structure's order."], "caution": "Some of these results are doubtful; see the notes after them.", "values": {"sites": {"La1": {"Vzz_1e21_V_per_m2": 10.0, "asymmetry": 0.0, "isotope": "139La", "quadrupole_coupling_size_MHz": 50.0, "highest_NQR_line_MHz": 10.7}, "La2": {"Vzz_1e21_V_per_m2": -2.14, "asymmetry": 0.0, "isotope": "139La", "quadrupole_coupling_size_MHz": 10.7, "highest_NQR_line_MHz": 2.29}, "Cu": {"Vzz_1e21_V_per_m2": -0.42, "asymmetry": 0.0, "Vzz_axis": "along c", "isotope": "63Cu", "quadrupole_coupling_size_MHz": 2.21, "highest_NQR_line_MHz": 1.11}, "Ga1": {"Vzz_1e21_V_per_m2": 6.41, "asymmetry": 0.0, "isotope": "69Ga", "quadrupole_coupling_size_MHz": 26.5, "highest_NQR_line_MHz": 13.2}, "Ga2": {"Vzz_1e21_V_per_m2": 4.66, "asymmetry": 0.33, "isotope": "69Ga", "quadrupole_coupling_size_MHz": 19.2, "highest_NQR_line_MHz": 9.8}}}, "structure": {"cell": {"a": 5.588, "c": 25.916}, "sites": [["La", "3a", 0, 0, 0], ["La", "6c", 0, 0, 0.1422], ["Cu", "6c", 0, 0, 0.3374], ["Ga", "3b", 0, 0, 0.5], ["Ga", "18h", 0.1613, 0.8387, 0.2563]], "relaxed_in": "r²SCAN", "starting_structure": "a calculated one from the Alexandria database"}, "ground_state": {"method": "r²SCAN", "program": "dft", "energy_above_hull_meV_per_atom": 104, "magnetic_order": "none"}, "notes_on_the_results": {"notes": ["By Löwdin's projections, Cu's d orbitals hold 9.70 electrons, and dxy + dx²−y² − (dxz + dyz)/2 − dz² is +0.05, with z along the axis of Vzz. These counts move charge from anions to cations, so they compare only between sites with like neighbours, and to about 0.03 electron. A positive imbalance makes Vzz more positive, but uneven p orbitals, which aren't counted, often outweigh it.", "At La1, La2, Ga1 and Ga2, a coarser mesh of k-points may change the gradient by up to a quarter, or by 0.04 × 10²¹ V/m² where it is small."]}, "run_times": {"this_property": ["r²SCAN single point with electric field gradients (12 atoms, 864 k-points): 20 s on 16 vCPUs (Intel Xeon).", "r²SCAN single point with electric field gradients (12 atoms, 392 k-points): 57 s on 4 vCPUs (Intel Xeon).", "r²SCAN single point (12 atoms, 392 k-points): 42 s on 4 vCPUs (Intel Xeon).", "Together these used 12 vCPU-minutes."]}}